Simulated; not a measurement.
{"film": "amorphous InGaZnO₄ of low density (4.75 g/cm³)", "defect": "an oxygen vacancy", "method": "Plane-wave PAW DFT in VASP 6.6.1, with the potentials In_d, Ga_d_GW, Zn, O and H, at 450 eV, in a periodic amorphous cell of about 72 metal atoms, made self-consistent at the one k-point (¼, ¼, ¼). Each run begins with a rough one in PBEsol, which in a charged cell gives a BRMIX warning, as it starts from neutral atoms. Every run is a single point at a structure that r²SCAN relaxed in our DFT code, in a cell that a learned potential had quenched. A defect's structure is a minimum from a search about one site. It needn't be the lowest there, nor its charge the stable one. The cell has one defect for about 100 O, and a uniform background cancels any charge. Its O are matched to the perfect film's by the least movement, which also names any vacant site, and a distance from the defect is from the nearest of that site and its H. The O K edge is the absorption of X-rays by one O's 1s electron, in the dipole approximation, as the mean of three polarisations. The cell is made self-consistent, without spin, with a whole 1s electron or half of one taken from that O and from the cell, in the meta-GGA r²SCAN or LAK. With that density held, the empty levels are found at four special k-points. A line's energy is its level, plus the cost in total energy of the whole hole in the same functional, plus one constant for each method, which puts crystalline ZnO's highest peak at 537.6 eV, the median of seven published spectra, which span 1.1 eV. Lines are Gaussians, 1 eV wide at half height, and there are no vibrations or excitations of a second electron. Everything is for 528 to 548 eV. The edge is where the cross-section first reaches 0.25 Mb, the mean energy is weighted by it, and a peak is a maximum that stands out by 3% of the highest. An initial-state shift is the depth of r²SCAN's 1s level with no hole, less the mean in the perfect cell. For that, the levels of the half of the atoms that lie furthest from the defect are aligned with the perfect cell's. The O is the hydroxyl's, or at a vacancy the one within 4 Å whose level the vacancy changes most, up or down. It's compared with the O at the same site of the perfect film. A film's spectrum would be the mean over all its O. In, Ga and Zn count as bonded to O within 2.65, 2.35 and 2.5 Å, and to H within 2.45, 2.2 and 2.25, and H to O within 1.3.", "film's_making": "The film is modelled by 8 cubic, periodic and stoichiometric cells of 168 atoms, with no surface and no hydrogen of their own. A learned potential cooled each from a melt, at 10 K/ps from 1,900 to 700 K, in a swollen box that it then released, which left it less dense, with wider voids. r²SCAN relaxed the cells to zero pressure, though a cube keeps a shear stress of about 1 GPa, and aged them: it put a vacancy (neutral, and +2) or a proton at each O, or a hydride beside each metal atom, relaxed, undid that and relaxed again, and kept any form that was over 0.04 eV lower with no O–O or metal–metal bond. A wider search can still find lower ones. A sputtered or ALD film isn't made so, and its structure may differ.", "known_errors": "At three sites in r²SCAN with a whole hole, a 3×3×3 mesh in place of the four k-points changed the cross-section by 1% on average, and moved the edge and peaks by at most 0.1 eV, though a faint peak can come or go. No larger cell was tried, and no second code has repeated a spectrum.", "lab_check": "Six measured peaks of crystalline β-Ga₂O₃, In₂O₃ and Mg(OH)₂ were compared with our nearest ones. On the scale that we had fixed beforehand, from the highest peaks of ZnO and MgO, r²SCAN's with a whole hole were 1.0 eV off on average, or 30% of the peaks' spacing, which misses our bar of 15%. That matched different peaks of MgO, so after seeing the spectra we set the scale here on ZnO alone. On it the miss is 0.5 eV (15%) with a whole hole in either functional, which is no fresh test. Half a hole does as well on the oxides, but gives no separate first peak in the hydroxide. The heights weren't checked, and we found no measured spectrum of a film like these or of a defect.", "series": "O K edges: oxygen vacancies in amorphous InGaZnO₄ of low density (4.75 g/cm³)", "cell": {"name": "cell 8, site 99", "atoms_with_no_defect": "In24 Ga24 Zn24 O96", "side_Å": 13.98, "film's_density_g/cm³": 4.75}, "charge": "0", "metals_about_the_vacant_site_in_the_perfect_film": "In2GaZn", "atoms_within_4_Å_of_the_defect_or_described_below,_by_their_numbers_in_this_cell,_xyz_in_Å": "the vacant site: 0.00 0.00 0.00; O 84: 0.21 0.31 1.72; Ga 42: -1.61 0.49 1.02; O 166: -2.32 -0.09 -0.65; Zn 50: -0.92 -0.46 -2.27; O 147: 0.30 2.52 -0.72; In 6: 1.84 -1.38 -1.30; O 131: -0.28 -2.13 -1.56; In 16: 0.96 2.35 1.34; O 132: 1.10 -0.02 -2.77; O 165: 3.02 0.05 -0.32; O 78: -1.71 2.30 1.20; Zn 57: 1.20 1.93 -2.35; O 144: 2.12 -2.48 0.46; O 160: -2.51 -0.55 2.27; Ga 38: 0.37 -0.23 3.50; Ga 28: -1.29 3.40 -0.19; Ga 47: -1.15 -3.48 -0.50; O 125: -0.68 -3.51 1.23; O 77: -1.70 0.91 -3.29; Zn 61: -1.66 -2.48 2.52; O 127: 0.02 -2.01 3.43", "about_this_form": ["The perfect film here is a lower form of the cell, to which the search for this defect led."], "O": "atom 78", "is": "the most changed O within 4 Å", "neighbours_(and_how_many_O_each_metal_has)": "Ga at 1.82 Å (4 O), Ga at 1.83 Å (4 O)", "from_the_defect_Å": 3.11, "in_the_perfect_film": "Ga at 1.83 Å (4 O), Ga at 1.87 Å (4 O), In at 2.36 Å (6 O)", "moved_from_there_Å": 0.54, "initial-state_shift_in_r²SCAN_eV": -0.51, "of_which_the_change_from_the_perfect_film_eV": -0.5, "absorption_in_the_perfect_film": {"cross-section_in_Mb_at_every_0.5_eV_from_528_eV": {"r²SCAN, whole hole": "0.00 0.00 0.00 0.00 0.00 0.02 0.07 0.16 0.34 0.56 0.78 0.99 1.05 1.00 0.89 0.78 0.72 0.71 0.71 0.65 0.59 0.57 0.51 0.50 0.58 0.63 0.55 0.47 0.46 0.46 0.43 0.40 0.40 0.42 0.41 0.36 0.32 0.31 0.32 0.33 0.32", "r²SCAN, half a hole": "0.00 0.00 0.00 0.00 0.01 0.04 0.10 0.18 0.28 0.40 0.58 0.78 0.91 1.03 1.04 0.97 0.94 0.92 0.89 0.82 0.80 0.74 0.66 0.67 0.75 0.74 0.67 0.61 0.59 0.56 0.52 0.50 0.52 0.54 0.49 0.41 0.37 0.37 0.37 0.36 0.35", "LAK, whole hole": "0.00 0.00 0.00 0.00 0.00 0.03 0.08 0.20 0.40 0.60 0.81 0.96 1.02 0.98 0.84 0.73 0.67 0.66 0.68 0.62 0.57 0.55 0.50 0.51 0.58 0.60 0.54 0.46 0.44 0.45 0.43 0.41 0.40 0.41 0.38 0.33 0.30 0.30 0.31 0.31 0.30"}, "peaks_in_eV_(and_Mb)": {"r²SCAN, whole hole": "533.9 (1.05), 540.4 (0.63)", "r²SCAN, half a hole": "534.8 (1.05), 540.2 (0.76), 544.4 (0.54)", "LAK, whole hole": "534.1 (1.02), 540.4 (0.61)"}, "edge_eV": {"r²SCAN, whole hole": 531.78, "r²SCAN, half a hole": 531.83, "LAK, whole hole": 531.65}, "mean_energy_eV": {"r²SCAN, whole hole": 538.44, "r²SCAN, half a hole": 538.83, "LAK, whole hole": 538.38}}, "absorption_with_the_defect": {"cross-section_in_Mb_at_every_0.5_eV_from_528_eV": {"r²SCAN, whole hole": "0.00 0.00 0.00 0.00 0.02 0.11 0.26 0.40 0.48 0.49 0.48 0.63 0.81 0.84 0.94 1.05 0.97 0.80 0.67 0.62 0.56 0.48 0.45 0.46 0.47 0.46 0.46 0.48 0.48 0.46 0.43 0.40 0.39 0.39 0.38 0.37 0.37 0.37 0.37 0.36 0.38", "r²SCAN, half a hole": "0.00 0.00 0.00 0.02 0.07 0.15 0.24 0.34 0.44 0.44 0.46 0.58 0.66 0.74 0.96 1.19 1.17 1.04 0.96 0.86 0.73 0.63 0.60 0.61 0.58 0.55 0.59 0.61 0.59 0.56 0.51 0.49 0.48 0.46 0.44 0.42 0.43 0.42 0.41 0.43 0.44", "LAK, whole hole": "0.00 0.00 0.00 0.00 0.04 0.14 0.28 0.39 0.45 0.46 0.50 0.68 0.81 0.87 0.98 0.98 0.85 0.71 0.65 0.60 0.53 0.47 0.45 0.46 0.46 0.44 0.44 0.46 0.46 0.45 0.42 0.39 0.40 0.39 0.37 0.35 0.35 0.36 0.35 0.36 0.39"}, "peaks_in_eV_(and_Mb)": {"r²SCAN, whole hole": "535.5 (1.05), 541.6 (0.48)", "r²SCAN, half a hole": "535.7 (1.21), 541.4 (0.62)", "LAK, whole hole": "535.2 (1.01)"}, "edge_eV": {"r²SCAN, whole hole": 530.97, "r²SCAN, half a hole": 531.05, "LAK, whole hole": 530.89}, "mean_energy_eV": {"r²SCAN, whole hole": 538.44, "r²SCAN, half a hole": 538.75, "LAK, whole hole": 538.39}}, "change_from_the_perfect_film_eV": {"edge": {"r²SCAN, whole hole": -0.8, "r²SCAN, half a hole": -0.78, "LAK, whole hole": -0.76}, "mean energy": {"r²SCAN, whole hole": -0.01, "r²SCAN, half a hole": -0.08, "LAK, whole hole": 0.01}}, "run_times": ["r²SCAN ground state, with core levels and field gradients, in VASP, 2 runs (167 to 168 atoms): 1,018 to 1,246 s each on 16 vCPUs (AMD EPYC).", "r²SCAN single point with a core hole, and its absorption at that density, in VASP, 2 runs (167 to 168 atoms): 3,963 to 4,651 s each on 16 vCPUs (AMD EPYC, Intel Xeon).", "r²SCAN single point with half a core hole, and its absorption at that density, in VASP, 2 runs (167 to 168 atoms): 2,652 to 3,413 s each on 16 vCPUs (AMD EPYC, Intel Xeon).", "LAK single point with a core hole, and its absorption at that density, in VASP, 2 runs (167 to 168 atoms): 5,479 to 6,033 s each on 16 vCPUs (AMD EPYC, Intel Xeon).", "LAK ground state, with core levels and field gradients, in VASP, 2 runs (167 to 168 atoms): 693 to 1,460 s each on 16 vCPUs (AMD EPYC, Intel Xeon)."]}